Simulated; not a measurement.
{"formula": "C36H38N4O2", "space_group": "C2", "property": "electric field gradients and quadrupole couplings", "method": {"name": "r²SCAN+rVV10", "program": "dft", "known_error": "In our tests on 74 crystals, 83 quadrupole couplings of various elements lay typically 10% from the measured ones, and within 25% four times in five, though small ones can be far off."}, "notes": ["The gradients are for atoms at rest. Vzz is the tensor's principal value of largest size. A coupling is the size of eQVzz/h, for the isotope's tabulated quadrupole moment Q (Stone, IAEA, INDC(NDS)-0833, 2021). A site's number counts its element's sites in the structure's order.", "Our tests had no ²H, and no ¹⁴N in a molecule. Where water or a CH₃, NH₃ or NH₄ group turns, a measured coupling is an average, and can be far smaller.", "The remaining notes are on the crystal's structure and ground state.", "In a crystal of molecules, the gap in r²SCAN+rVV10 was typically 35 to 45% narrower than by G₀W₀ in our tests."], "structure": {"cell": {"a": 16.207, "b": 9.35, "c": 10.056, "beta": 110.35}, "sites": [["C", "4c", 0.0127, 0, 0.2567], ["C", "4c", 0.0247, 0.1474, 0.2806], ["C", "4c", 0.0487, 0.5756, 0.0214], ["C", "4c", 0.0518, 0.9252, 0.6983], ["C", "4c", 0.0612, 0.9267, 0.1834], ["C", "4c", 0.0802, 0.2245, 0.2296], ["C", "4c", 0.0942, 0.471, 0.9764], ["C", "4c", 0.0967, 0.6885, 0.1072], ["C", "4c", 0.104, 0.5023, 0.6234], ["C", "4c", 0.1147, 0.008, 0.1282], ["C", "4c", 0.1205, 0.6407, 0.5564], ["C", "4c", 0.1231, 0.1538, 0.1499], ["C", "4c", 0.1435, 0.7634, 0.664], ["C", "4c", 0.1568, 0.9083, 0.6012], ["C", "4c", 0.185, 0.4791, 0.01], ["C", "4c", 0.1878, 0.6962, 0.1405], ["C", "4c", 0.1936, 0.6181, 0.4959], ["C", "4c", 0.2314, 0.5931, 0.0904], ["H", "4c", 0.0114, 0.2001, 0.6608], ["H", "4c", -0.0022, 0.7425, 0.1858], ["H", "4c", 0.0499, 0.5129, 0.6636], ["H", "4c", 0.0576, 0.3832, 0.9125], ["H", "4c", 0.0605, 0.672, 0.4696], ["H", "4c", 0.0888, 0.3387, 0.248], ["H", "4c", 0.0892, 0.4146, 0.5468], ["H", "4c", 0.1402, 0.9057, 0.4863], ["H", "4c", 0.1472, 0.9556, 0.064], ["H", "4c", 0.1629, 0.4732, 0.713], ["H", "4c", 0.1632, 0.2138, 0.1032], ["H", "4c", 0.1733, 0.5379, 0.4119], ["H", "4c", 0.2025, 0.7324, 0.7528], ["H", "4c", 0.2096, 0.7153, 0.4496], ["H", "4c", 0.2224, 0.9528, 0.6511], ["H", "4c", 0.1978, 0.1001, 0.8812], ["H", "4c", 0.2192, 0.3967, 0.9735], ["H", "4c", 0.2248, 0.7801, 0.2102], ["H", "4c", 0.2538, 0.5805, 0.578], ["O", "4c", 0.0952, 0.0044, 0.6308], ["N", "4c", 0.0506, 0.7824, 0.1632], ["N", "4c", 0.0733, 0.7927, 0.7207]], "relaxed_in": "r²SCAN+rVV10", "starting_structure": "a measured one from the Crystallography Open Database"}, "values": {"sites": {"C1": {"Vzz_1e21_V_per_m2": -1.12, "asymmetry": 0.51}, "C2": {"Vzz_1e21_V_per_m2": 3.2, "asymmetry": 0.22}, "C3": {"Vzz_1e21_V_per_m2": 1.87, "asymmetry": 0.6}, "C4": {"Vzz_1e21_V_per_m2": -3.42, "asymmetry": 0.18}, "C5": {"Vzz_1e21_V_per_m2": -2.67, "asymmetry": 0.69}, "C6": {"Vzz_1e21_V_per_m2": 2.11, "asymmetry": 0.22}, "C7": {"Vzz_1e21_V_per_m2": 2.95, "asymmetry": 0.1}, "C8": {"Vzz_1e21_V_per_m2": -2.66, "asymmetry": 0.27}, "C9": {"Vzz_1e21_V_per_m2": 0.46, "asymmetry": 0.39}, "C10": {"Vzz_1e21_V_per_m2": 1.87, "asymmetry": 0.43}, "C11": {"Vzz_1e21_V_per_m2": -0.63, "asymmetry": 0.44}, "C12": {"Vzz_1e21_V_per_m2": 3.34, "asymmetry": 0.11}, "C13": {"Vzz_1e21_V_per_m2": 2.28, "asymmetry": 0.25}, "C14": {"Vzz_1e21_V_per_m2": 4.67, "asymmetry": 0.13}, "C15": {"Vzz_1e21_V_per_m2": 2.39, "asymmetry": 0.22}, "C16": {"Vzz_1e21_V_per_m2": 2.19, "asymmetry": 0.26}, "C17": {"Vzz_1e21_V_per_m2": 0.38, "asymmetry": 0.58}, "C18": {"Vzz_1e21_V_per_m2": 2.95, "asymmetry": 0.16}, "H1": {"Vzz_1e21_V_per_m2": 2.87, "asymmetry": 0.06, "isotope": "2H", "quadrupole_coupling_size_MHz": 0.199, "highest_NQR_line_MHz": 0.152}, "H2": {"Vzz_1e21_V_per_m2": 2.69, "asymmetry": 0.26, "isotope": "2H", "quadrupole_coupling_size_MHz": 0.186, "highest_NQR_line_MHz": 0.152}, "H3": {"Vzz_1e21_V_per_m2": 2.83, "asymmetry": 0.02, "isotope": "2H", "quadrupole_coupling_size_MHz": 0.195, "highest_NQR_line_MHz": 0.147}, "H4": {"Vzz_1e21_V_per_m2": 2.84, "asymmetry": 0.06, "isotope": "2H", "quadrupole_coupling_size_MHz": 0.196, "highest_NQR_line_MHz": 0.15}, "H5": {"Vzz_1e21_V_per_m2": 2.61, "asymmetry": 0.01, "isotope": "2H", "quadrupole_coupling_size_MHz": 0.18, "highest_NQR_line_MHz": 0.136}, "H6": {"Vzz_1e21_V_per_m2": 2.92, "asymmetry": 0.07, "isotope": "2H", "quadrupole_coupling_size_MHz": 0.202, "highest_NQR_line_MHz": 0.155}, "H7": {"Vzz_1e21_V_per_m2": 2.8, "asymmetry": 0.03, "isotope": "2H", "quadrupole_coupling_size_MHz": 0.194, "highest_NQR_line_MHz": 0.146}, "H8": {"Vzz_1e21_V_per_m2": 2.69, "asymmetry": 0.07, "isotope": "2H", "quadrupole_coupling_size_MHz": 0.186, "highest_NQR_line_MHz": 0.142}, "H9": {"Vzz_1e21_V_per_m2": 2.91, "asymmetry": 0.08, "isotope": "2H", "quadrupole_coupling_size_MHz": 0.201, "highest_NQR_line_MHz": 0.155}, "H10": {"Vzz_1e21_V_per_m2": 2.79, "asymmetry": 0.03, "isotope": "2H", "quadrupole_coupling_size_MHz": 0.193, "highest_NQR_line_MHz": 0.146}, "H11": {"Vzz_1e21_V_per_m2": 2.89, "asymmetry": 0.04, "isotope": "2H", "quadrupole_coupling_size_MHz": 0.2, "highest_NQR_line_MHz": 0.152}, "H12": {"Vzz_1e21_V_per_m2": 2.84, "asymmetry": 0.03, "isotope": "2H", "quadrupole_coupling_size_MHz": 0.196, "highest_NQR_line_MHz": 0.149}, "H13": {"Vzz_1e21_V_per_m2": 2.66, "asymmetry": 0.01, "isotope": "2H", "quadrupole_coupling_size_MHz": 0.184, "highest_NQR_line_MHz": 0.139}, "H14": {"Vzz_1e21_V_per_m2": 2.82, "asymmetry": 0.03, "isotope": "2H", "quadrupole_coupling_size_MHz": 0.195, "highest_NQR_line_MHz": 0.148}, "H15": {"Vzz_1e21_V_per_m2": 2.74, "asymmetry": 0.07, "isotope": "2H", "quadrupole_coupling_size_MHz": 0.19, "highest_NQR_line_MHz": 0.145}, "H16": {"Vzz_1e21_V_per_m2": 2.87, "asymmetry": 0.06, "isotope": "2H", "quadrupole_coupling_size_MHz": 0.198, "highest_NQR_line_MHz": 0.152}, "H17": {"Vzz_1e21_V_per_m2": 2.89, "asymmetry": 0.07, "isotope": "2H", "quadrupole_coupling_size_MHz": 0.199, "highest_NQR_line_MHz": 0.153}, "H18": {"Vzz_1e21_V_per_m2": 2.89, "asymmetry": 0.07, "isotope": "2H", "quadrupole_coupling_size_MHz": 0.2, "highest_NQR_line_MHz": 0.153}, "H19": {"Vzz_1e21_V_per_m2": 2.76, "asymmetry": 0.03, "isotope": "2H", "quadrupole_coupling_size_MHz": 0.191, "highest_NQR_line_MHz": 0.144}, "O": {"Vzz_1e21_V_per_m2": 16.3, "asymmetry": 0.73, "isotope": "17O", "quadrupole_coupling_size_MHz": 10.1, "highest_NQR_line_MHz": 2.8}, "N1": {"Vzz_1e21_V_per_m2": -7.76, "asymmetry": 0.57, "Vzz_axis": "at 87° to the line to its nearest atom, an H", "isotope": "14N", "quadrupole_coupling_size_MHz": 3.84, "highest_NQR_line_MHz": 3.42}, "N2": {"Vzz_1e21_V_per_m2": -6.19, "asymmetry": 0.56, "Vzz_axis": "at 48° to its shortest bond (to C)", "isotope": "14N", "quadrupole_coupling_size_MHz": 3.06, "highest_NQR_line_MHz": 2.72}}}, "ground_state": {"method": "r²SCAN+rVV10", "program": "dft", "energy_above_hull_meV_per_atom": 158, "magnetic_order": "none"}, "notes_on_the_results": {"notes": ["By Löwdin's projections, N1's p orbital along the axis of Vzz holds 1.62 electrons, and the two across it 1.24 each on average; N2's p orbital along the axis of Vzz holds 1.53 electrons, and the two across it 1.21 each on average. These counts move charge from anions to cations, so they compare only between sites with like neighbours, and to about 0.03 electron. In our tests such counts followed large changes of a gradient, but not always those of about 10%.", "The remaining notes are on the crystal's structure and ground state.", "Its volume ends 7% smaller than in the measured structure from which it began. The calculation leaves out thermal and zero-point expansion."]}, "run_times": {"this_property": ["r²SCAN+rVV10 single point with electric field gradients (80 atoms, 60 k-points): 37 s on 16 vCPUs (AMD EPYC).", "r²SCAN+rVV10 single point (80 atoms, 60 k-points): 61 s on 16 vCPUs (AMD EPYC).", "Together these used 26 vCPU-minutes."]}}